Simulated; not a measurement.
{"formula": "Ca4MgGa2", "space_group": "R-3m", "property": "electric field gradients and quadrupole couplings", "method": {"name": "r²SCAN", "program": "dft", "known_error": "In our tests on 74 crystals, 83 quadrupole couplings of various elements lay typically 10% from the measured ones, and within 25% four times in five, though small ones can be far off."}, "notes": ["The gradients are for atoms at rest. Vzz is the tensor's principal value of largest size. A coupling is the size of eQVzz/h, for the isotope's tabulated quadrupole moment Q (Stone, IAEA, INDC(NDS)-0833, 2021). A site's number counts its element's sites in the structure's order."], "caution": "Some of these results are doubtful; see the notes after them.", "values": {"sites": {"Ca1": {"Vzz_1e21_V_per_m2": -1.68, "asymmetry": 0.0, "isotope": "43Ca", "quadrupole_coupling_size_MHz": 1.65, "highest_NQR_line_MHz": 0.354}, "Ca2": {"Vzz_1e21_V_per_m2": 1.05, "asymmetry": 0.0, "isotope": "43Ca", "quadrupole_coupling_size_MHz": 1.03, "highest_NQR_line_MHz": 0.222}, "Mg": {"Vzz_1e21_V_per_m2": -0.17, "asymmetry": 0.0, "isotope": "25Mg", "quadrupole_coupling_size_MHz": 0.839, "highest_NQR_line_MHz": 0.252}, "Ga": {"Vzz_1e21_V_per_m2": -0.95, "asymmetry": 0.0, "Vzz_axis": "along c (towards a neighbouring Ca)", "isotope": "69Ga", "quadrupole_coupling_size_MHz": 3.93, "highest_NQR_line_MHz": 1.96}}}, "structure": {"cell": {"a": 5.225, "c": 25.456}, "sites": [["Ca", "6c", 0, 0, 0.1294], ["Ca", "6c", 0, 0, 0.3819], ["Mg", "3a", 0, 0, 0], ["Ga", "6c", 0, 0, 0.2563]], "relaxed_in": "r²SCAN", "starting_structure": "a calculated one from the Alexandria database"}, "ground_state": {"method": "r²SCAN", "program": "dft", "energy_above_hull_meV_per_atom": 50, "magnetic_order": "none"}, "notes_on_the_results": {"notes": ["By Löwdin's projections, Ga's p orbital along the axis of Vzz holds 1.06 electrons, and the two across it 1.03 each on average. These counts move charge from anions to cations, so they compare only between sites with like neighbours, and to about 0.03 electron. In our tests an imbalance of under 0.2 electron followed the gradient poorly.", "At Ca1, Ca2 and Mg, a coarser mesh of k-points may change the gradient by up to a quarter, or by 0.04 × 10²¹ V/m² where it is small."]}, "run_times": {"this_property": ["r²SCAN single point with electric field gradients (7 atoms, 2,048 k-points): 10 s on 16 vCPUs (AMD EPYC).", "r²SCAN single point with electric field gradients (7 atoms, 864 k-points): 14 s on 4 vCPUs (AMD EPYC).", "r²SCAN single point (7 atoms, 500 k-points): 15 s on 4 vCPUs (AMD EPYC).", "Together these used 4.6 vCPU-minutes."]}}